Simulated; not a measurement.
{"formula": "Pt6Cu5", "space_group": "P-1", "property": "plasma frequency and Fermi velocity", "method": {"name": "r²SCAN", "program": "The DFT code and BoltzTraP2 26.3.1", "known_error": "In our tests on 28 metals, its plasma frequencies missed the measured ones by 13% in the median and were mostly too high, most of all in the magnets Fe and FeSn, at 1.7 and 2.6 times the measured."}, "notes": ["BoltzTraP2 interpolated the bands from 5854 irreducible k-points. The sums over the Fermi surface are at 300 K, without spin–orbit coupling. The plasma frequency is Drude's, unscreened. All electrons are taken to have one mean free path λ, which isn't calculated. Correlations that make electrons heavier are left out.", "The remaining notes are on the crystal's structure and ground state.", "Another structure of this formula, one from Alexandria in space group P1, lies 7 meV per atom below the crystal."], "structure": {"cell": {"a": 4.63, "b": 6.024, "c": 6.044, "alpha": 107.81, "beta": 97.68, "gamma": 104.64}, "sites": [["Pt", "2i", 0.176, 0.7334, 0.6266], ["Pt", "2i", 0.3598, 0.4524, 0.2646], ["Pt", "2i", 0.4487, 0.8213, 0.0943], ["Cu", "1a", 0, 0, 0], ["Cu", "2i", 0.0904, 0.3584, 0.8171], ["Cu", "2i", 0.2715, 0.0904, 0.4555]], "relaxed_in": "r²SCAN", "starting_structure": "a calculated one from the Alexandria database"}, "values": {"plasma_frequency_eV": 3.67, "rms_fermi_velocity_1e5_m_per_s": 3.17, "resistivity_times_mean_free_path_1e-16_ohm_m2": 13.2, "lowest_plasma_frequency_eV": 3.36, "highest_plasma_frequency_eV": 3.98, "resistivity_times_mean_free_path_along_best_axis_1e-16_ohm_m2": 12.4, "resistivity_times_mean_free_path_along_worst_axis_1e-16_ohm_m2": 14.7}, "ground_state": {"method": "r²SCAN", "program": "dft", "energy_above_hull_meV_per_atom": 53, "magnetic_order": "none"}, "notes_on_the_results": {"notes": ["The plasma frequency is 3.98 eV at 27° from a, 3.66 at 24° from the normal to the ab plane and 3.36 at 17° from [110], with a root mean square of 3.67. On their own k-mesh, these sums have 0.71 states per eV and atom at the Fermi level.", "The resistivity times λ is 12.4 × 10⁻¹⁶ Ω m² at 24° from [101], 12.7 at 2° from [1−1−1] and 14.7 at 16° from [11−1], with a harmonic mean of 13.2."]}, "run_times": {"this_property": ["r²SCAN single point with band energies, 15 runs (11 atoms, 336 k-points): from 21 s (bands at 837 k-points) to 97 s (bands at 320 k-points) on 16 vCPUs, summing to 11 min.", "BoltzTraP2, band interpolation and Boltzmann transport, 3 runs (11 atoms, 8 bands): from 5 s (246 irreducible k-points) to 18 s (1,951 irreducible k-points) on 4 vCPUs (AMD EPYC), summing to 31 s.", "BoltzTraP2, band interpolation and Boltzmann transport (11 atoms, 8 bands, 5,854 irreducible k-points): 71 s on 32 vCPUs (Intel Xeon).", "Together these used 3.5 vCPU-hours."]}}